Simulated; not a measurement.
{"reaction": "Cu(acnac)2 → Cu(acnac) + acnac", "what": "Loss of acnac from bis(4-methylamino-3-penten-2-onato)copper as a radical, in the gas", "ligands": {"acnac": "4-methylamino-3-penten-2-onato"}, "about": "Each species is calculated as one uncharged molecule in vacuum, in its lowest form found, whatever its form in a real solid, liquid or vapour. Molecules are chosen to fill series, and some have never been made.", "series": ["Loss of acnac from M(acnac)2 as a radical, in the gas", "Loss of X from CuX2 as a radical, in the gas"], "method": {"program": "The DFT code, in Gaussian basis sets, with all electrons and scalar relativity (X2C).", "structures": "Shapes, conformers and spins were searched with the learned potential OrbMol-v2. The lowest few of each spin were then relaxed in PBE0-D3(BJ), which also gave the harmonic vibrations. That used x2c-TZVPPall on C and H, and the energies' basis on other atoms.", "energies": "Single points on those structures, each with a search for lower electronic states, in x2c-TZVPPall (quadruple zeta from K on) with added diffuse functions, and with no counterpoise correction. Open shells are unrestricted, and so is a singlet where that lowers it. Each species has the spin that is lowest in ωB97M-V, which is the main method. ωB97M(2) is a double hybrid. Its second-order term can fail badly for a partly filled d shell, above all in the first row.", "thermal_terms": "An ideal gas at 1 bar, of rigid rotors with PBE0-D3(BJ)'s unscaled harmonic vibrations. The entropy of modes under about 100 cm⁻¹ is damped by Grimme's formula. Only one conformer counts, so entropies and free energies of floppy molecules are rough. All the methods share these terms, and the spin–orbit shift.", "charges_and_bond_orders": "Intrinsic charges and spin populations come from the DFT code's own form of intrinsic atomic orbitals, and bond orders are Wiberg–Mayer indices in similar orbitals.", "spin_orbit_coupling": "Only degenerate radicals' first-order lowering is counted, from their PBE0 orbitals, or for a free atom from the DFT code's built-in PBE atom."}, "check_against_measurements": "This reaction counts as unchecked, as the check had too few cases like it. On 30 measured transition metals' bond enthalpies (nearly all to F, Cl or methyl, and none of them to Zr or Hf), ωB97M-V is off by a mean of 18 kJ/mol (4.8%), and passes the marks that were set beforehand.", "check_of_the_search": "Of 139 random reactions that were searched again, with 2.5 times the effort and other random starts, 0 of 263 species and 2 of 32 saddles came out over 4 kJ/mol lower. The largest fall in a barrier was 41 kJ/mol (13%). The reaction enthalpies moved by a mean of 0.1 kJ/mol (0.04%). That leaves out 1 whose repeat hadn't ended.", "products_less_reactants": {"enthalpy_at_298_K_kJ_per_mol": {"ωB97M-V": 277.2, "PBE0-D3(BJ)": 284.1, "r²SCAN-D4": 299.7, "ωB97M(2)": 256.0}, "agreement": "The 4 values agree on its sign. They span 44 kJ/mol, or 16% of ωB97M-V's.", "its_parts_kJ_per_mol": {"ωB97M-V electronic energy": 290.3, "spin–orbit shift": 0.0, "PBE0-D3(BJ) zero-point energy": -14.9, "heating to 298 K": 1.8}, "PBE0-D3(BJ)_entropy_at_298_K_J_per_mol_K": 214, "ωB97M-V_Gibbs_energy_at_1_bar_kJ_per_mol": {"298 K": 213, "500 K": 169, "700 K": 126}, "D3(BJ)_dispersion's_part_of_PBE0's_value_kJ_per_mol": 20.8}, "the_broken_bond_in_PBE0-D3(BJ)": {"ligand": "acnac", "binds": "by 2 of its 2 possible donor atoms", "distances_Å": {"Cu–N": 1.957, "Cu–O": 1.92}, "sum_of_those_bonds'_orders": 0.61, "ligand's_intrinsic_charge_e": -0.61, "ligand's_Bader_charge_e": -0.58, "electronic_energy_to_part_the_unrelaxed_fragments_kJ_per_mol": 392, "their_relaxation_afterwards_kJ_per_mol": {"the rest": -40, "the ligand": -55}}, "ceilings_on_the_rate": {"method": "A rough ceiling, as no path was searched: the equilibrium constant, times the rate at which the two products would rejoin if every collision of hard spheres 5 Å across did so, and at most kT/h. A barrier to rejoining, a change of spin or the need to line up makes the real rate lower, perhaps by powers of ten. It's the forward rate alone, in the high-pressure limit, so a small molecule at a reactor's pressure can be far slower, and a surface far faster. The rates aren't checked against measurements, and an error of 10 kJ/mol changes one 8-fold at 300 °C. The methods share their entropies, whose error can be tenfold too, and isn't in the spread.", "200 °C": {"log10_of_the_rate_per_s": {"ωB97M-V": -9.7, "PBE0-D3(BJ)": -10.4, "r²SCAN-D4": -12.2, "ωB97M(2)": -7.3}, "spread_across_methods_in_powers_of_ten": 4.8, "in_ωB97M-V": {"set_by": "the products' parting", "ΔH_kJ_per_mol": 276, "log10_of_the_prefactor_of_exp(−ΔH/RT)_per_s": 20.8}}, "300 °C": {"log10_of_the_rate_per_s": {"ωB97M-V": -4.4, "PBE0-D3(BJ)": -5.0, "r²SCAN-D4": -6.4, "ωB97M(2)": -2.4}, "spread_across_methods_in_powers_of_ten": 4.0, "in_ωB97M-V": {"set_by": "the products' parting", "ΔH_kJ_per_mol": 275, "log10_of_the_prefactor_of_exp(−ΔH/RT)_per_s": 20.7}}, "400 °C": {"log10_of_the_rate_per_s": {"ωB97M-V": -0.6, "PBE0-D3(BJ)": -1.2, "r²SCAN-D4": -2.4, "ωB97M(2)": 1.0}, "spread_across_methods_in_powers_of_ten": 3.4, "in_ωB97M-V": {"set_by": "the products' parting", "ΔH_kJ_per_mol": 274, "log10_of_the_prefactor_of_exp(−ΔH/RT)_per_s": 20.6}}}, "species": [{"species": "Cu(acnac)2", "name": "bis(4-methylamino-3-penten-2-onato)copper", "formula": "C12H20CuN2O2", "spin": "doublet", "⟨S²⟩_in_ωB97M-V": 0.753, "starts_relaxed": {"by the learned potential": 32, "by DFT, until clearly higher": 2}, "in_PBE0-D3(BJ)": {"bonds_to_the_centre": [{"ligand": "acnac", "count": 2, "binds": "by 2 of its 2 possible donor atoms", "distances_Å": {"Cu–N": 1.957, "Cu–O": 1.92}, "sum_of_those_bonds'_orders": 0.61, "ligand's_intrinsic_charge_e": -0.61}], "angles_degrees": {"N–Cu–N": [156], "N–Cu–O": [92, 94], "O–Cu–O": [151]}, "centre's_charge_e": {"intrinsic": 1.23, "Bader": 1.16}, "centre's_intrinsic_spin_population": 0.66, "dipole_moment_D": 1.11, "highest_filled_level_eV": -5.61, "orbital_gap_eV": 4.2, "zero_point_energy_kJ_per_mol": 808.5, "entropy_at_298_K_J_per_mol_K": 610, "strongest_harmonic_infrared_bands_[cm⁻¹,km/mol]": [[1461, 196], [1534, 329], [1580, 1010], [1651, 623], [3018, 131]], "atoms_Å": "Cu 0.000 0.000 0.000; C 1.155 4.086 0.685; C 0.336 2.851 0.442; N 0.926 1.686 0.357; C 2.367 1.636 0.515; C -1.059 3.040 0.321; C -1.998 2.042 0.150; C -3.454 2.398 0.062; O -1.746 0.795 0.065; H 1.687 4.018 1.637; H 0.526 4.973 0.704; H 1.912 4.211 -0.092; H 2.885 2.203 -0.266; H 2.698 0.605 0.438; H 2.681 2.034 1.485; H -1.422 4.055 0.389; H -3.624 3.470 0.140; H -4.000 1.886 0.857; H -3.856 2.037 -0.887; C -0.873 -4.198 0.348; C -0.221 -2.896 -0.023; N -0.713 -1.771 0.430; C -1.875 -1.831 1.295; C 0.914 -2.981 -0.861; C 1.692 -1.920 -1.278; C 2.887 -2.172 -2.151; O 1.498 -0.696 -0.978; H -0.850 -4.348 1.430; H -1.923 -4.207 0.050; H -0.368 -5.035 -0.128; H -1.681 -2.432 2.190; H -2.745 -2.258 0.786; H -2.142 -0.825 1.602; H 1.208 -3.969 -1.185; H 3.016 -3.228 -2.383; H 3.784 -1.800 -1.652; H 2.779 -1.609 -3.080"}}, {"species": "Cu(acnac)", "name": "(4-methylamino-3-penten-2-onato)copper", "formula": "C6H10CuNO", "spin": "singlet", "spins_tried": ["singlet", "triplet"], "starts_relaxed": {"by the learned potential": 30, "by DFT, until clearly higher": 2}, "in_PBE0-D3(BJ)": {"bonds_to_the_centre": [{"ligand": "acnac", "count": 1, "binds": "by 2 of its 2 possible donor atoms", "distances_Å": {"Cu–N": 1.849, "Cu–O": 1.866}, "sum_of_those_bonds'_orders": 0.69, "ligand's_intrinsic_charge_e": -0.67}], "angles_degrees": {"N–Cu–O": [119]}, "centre's_charge_e": {"intrinsic": 0.67, "Bader": 0.63}, "dipole_moment_D": 2.54, "highest_filled_level_eV": -5.78, "orbital_gap_eV": 4.91, "zero_point_energy_kJ_per_mol": 402.4, "entropy_at_298_K_J_per_mol_K": 419, "strongest_harmonic_infrared_bands_[cm⁻¹,km/mol]": [[1430, 245], [1456, 159], [1511, 230], [1546, 363], [1597, 195]], "atoms_Å": "Cu 0.000 0.000 0.000; C -2.350 -2.654 1.924; C -1.678 -1.463 1.298; N -0.556 -1.648 0.628; C -0.001 -2.978 0.511; C -2.332 -0.212 1.489; C -2.035 1.095 1.080; C -2.985 2.189 1.482; O -1.035 1.504 0.389; H -3.262 -2.366 2.440; H -1.685 -3.141 2.642; H -2.601 -3.401 1.168; H -0.683 -3.666 -0.001; H 0.236 -3.414 1.488; H 0.919 -2.932 -0.065; H -3.241 -0.286 2.070; H -2.442 2.939 2.061; H -3.357 2.687 0.584; H -3.828 1.825 2.066"}}, {"species": "acnac", "name": "the neutral radical of the 4-methylamino-3-penten-2-onato ligand", "formula": "C6H10NO", "smiles": "C[N]C(C)=CC(C)=O", "spin": "doublet", "⟨S²⟩_in_ωB97M-V": 0.788}], "run_times": ["search over shapes, conformers and spins, with the learned potential OrbMol-v2, 3 runs (18 to 37 atoms): 53 to 325 s each on 4 vCPUs (AMD EPYC, Intel Xeon).", "PBE0-D3(BJ) relaxations and vibrations, in the DFT code (37 atoms): 1,439 s on 16 vCPUs (AMD EPYC).", "single points in four functionals, with PBE0's charges and bond orders, in the DFT code (37 atoms): 404 s on 16 vCPUs (AMD EPYC).", "PBE0-D3(BJ) relaxations and vibrations, in the DFT code, 2 runs (18 to 19 atoms): 93 to 334 s each on 8 vCPUs (AMD EPYC).", "single points in four functionals, with PBE0's charges and bond orders, in the DFT code, 2 runs (18 to 19 atoms): 47 to 469 s each on 8 vCPUs (AMD EPYC).", "PBE0-D3(BJ) single points of the two unrelaxed fragments, in the DFT code (19 atoms): 26 s on 16 vCPUs (AMD EPYC)."]}